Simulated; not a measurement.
{"formula": "Mg2Pt", "space_group": "I4/mcm", "property": "dilute substitutional solute", "of": {"solute": "Cu"}, "method": {"name": "r²SCAN supercell, relaxed in a fixed cell and corrected for its strain", "program": "dft", "known_error": "In pure non-magnetic metals, plain r²SCAN missed 22 measured heats of solution by 0.13 eV on average and up to 0.5, 32 changes of volume by 0.6 Å³ and up to 3.8, with transition metals' the worst, and 18 bindings with a vacancy by 0.07 eV and up to 0.2, and all three heats at saturation were 0.3 to 0.7 eV too high; no compound was checked."}, "notes": ["One atom of Cu took the place of one of Pt or Mg in a supercell of 48 atoms that repeats every 10.6 Å, and the atoms were relaxed in the fixed cell. Each of two unlike sites was calculated.", "The values leave out spin–orbit coupling."], "structure": {"cell": {"a": 6.314, "c": 5.643}, "sites": [["Mg", "8h", 0.1829, 0.6829, 0], ["Pt", "4a", 0, 0, 0.25]], "relaxed_in": "r²SCAN", "starting_structure": "a calculated one from the Materials Project"}, "values": {"replaces": "Pt", "heat_of_solution_from_its_element_eV": 0.28, "chemical_potential_of_the_replaced_atom_for_that_heat_from_its_element_eV": -1.69, "heat_of_solution_at_saturation_eV": 0.34, "change_of_volume_Å3_per_solute_atom": -3.9}, "ground_state": {"method": "r²SCAN", "program": "dft", "energy_above_hull_meV_per_atom": 0, "magnetic_order": "none"}, "notes_on_the_results": {"notes": ["Its heat of solution on Pt is 0.28 eV, counted from fcc Cu (space group Fm-3m). That is for the growth of the host that favours the solute most, with a chemical potential, counted from the element at 0 K, of −1.69 eV for Pt, in equilibrium with solid Mg₃Pt from the Materials Project. The heat would be 0.73 eV on Mg, in the growth that favours each. So those differences needn't be site preferences. The Cu prefers the site of Pt to that of Mg by 0.52 eV where the host is grown poorest in Pt, and the site of Pt to that of Mg by 0.30 eV where it is poorest in Mg. At saturation the heat on Pt is 0.34 eV, with chemical potentials, counted from the elements at 0 K, of −0.06 eV for Cu and −1.69 eV for Pt, in equilibrium with solid Mg₃Pt from the Materials Project and solid MgCu₂ from the Materials Project. The higher the heat at saturation, the less dissolves.", "With the Cu on Pt, relaxing moves the nearest atoms: 8 Mg by 0.03 Å outwards; 2 Pt by 0.10 Å inwards. The Cu stays on the site, and as nearest neighbours has 2 Pt at 2.72 Å and 8 Mg at 2.74 Å. By the cell's stress and the host's bulk modulus, each atom of Cu would shrink the crystal by 3.9 Å³, or 21% of a mean atom's volume. The Cu has next to no moment.", "On Mg the Cu would change the volume by −5.7 Å³, and has 4 Pt at 2.65 Å and 4 Mg at 2.86 to 2.95 Å.", "No site between the atoms was calculated. Each cell was relaxed again after the Cu had been pushed 0.3 Å off its place, so that no symmetry could hold it. That gained no more than 0.02 eV. A lower form may still have been missed. Zero-point motion and the entropy of vibrations are left out."]}, "run_times": {"this_property": ["Choice of a supercell: 3 s on 16 vCPUs (AMD EPYC).", "r²SCAN single point, 3 runs (6 atoms, 1,536 k-points): 15 to 17 s each on 4 vCPUs (Intel Xeon), summing to 48 s.", "r²SCAN single point, 4 runs (48 atoms): from 52 s (3×3×3 k-mesh, spin-polarised) to 2.5 min (192 k-points) on 16 vCPUs (Intel Xeon), summing to 5.9 min.", "r²SCAN relaxation in a fixed cell, 6 runs (48 atoms, 3×3×3 k-mesh): from 41 s (3 steps) to 1.8 min (5 steps) on 16 vCPUs (Intel Xeon), summing to 7.3 min.", "Together these used 3.6 vCPU-hours.", "Its runs, timed or not, include those on the perfect crystal, but not any shared ones behind its elements' energies and its competing phases."]}}